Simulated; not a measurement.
{"formula": "CaNiP4O12", "space_group": "C2/c", "property": "refractive index and optical absorption", "method": {"name": "r²SCAN+U by independent particles, moved to HSE06's gap, without excitons, local fields, phonons or spin–orbit coupling", "program": "dft", "known_error": "We have no test on magnets, and in our tests on 54 other crystals with direct gaps over 1.2 eV, it missed the refractive index measured below the gap by 3% on average."}, "notes": ["In a magnet one shift for all transitions is crude, and those within an ion's own shell, which colour many such crystals, are missing.", "The onsets share the error of HSE06's gap. In our tests on 44 magnetic insulators of 3d metals, HSE06 missed the measured gap, mostly an edge of absorption, by 0.7 eV on average, and was usually too wide.", "Coordinates of k are in the reciprocal axes of the conventional cell.", "The remaining notes are on the crystal's structure and ground state.", "In our tests on oxides of divalent Mn or Ni, the gap in r²SCAN with a U was mostly too narrow, by up to 1.8 eV.", "r²SCAN+U can choose the wrong magnetic order, or give one to a crystal that really has none."], "values": {"refractive_index_at_long_wavelengths": 1.6, "electronic_permittivity": 2.56, "refractive_index_at_589_nm": 1.61, "refractive_index_at_589_nm_by_polarisation": {"at 45° from a": 1.6, "along b": 1.61, "at 17° from c": 1.62}, "birefringence_at_long_wavelengths": 0.019, "birefringence_at_589_nm": 0.02, "abbe_number": 76, "onset_of_direct_absorption_at_1_per_μm_eV": 6.2, "onset_above_band_gap_eV": 0.09, "onset_of_direct_absorption_at_10_per_μm_eV": 9.25, "direct_absorption_at_589_nm_per_μm": 0, "efficiency_of_an_ideal_solar_cell_0.5_μm_thick_by_direct_absorption_percent": 0.0}, "structure": {"cell": {"a": 12.15, "b": 8.711, "c": 9.785, "beta": 118.21}, "sites": [["Ca", "4e", 0, 0.5509, 0.25], ["Ni", "4c", 0.25, 0.25, 0], ["P", "8f", 0.0024, 0.2195, 0.4704], ["P", "8f", 0.1919, 0.0017, 0.6975], ["O", "8f", 0.0393, 0.3609, 0.4209], ["O", "8f", 0.0583, 0.2346, 0.9266], ["O", "8f", 0.0863, 0.1188, 0.1789], ["O", "8f", 0.1227, 0.1121, 0.5512], ["O", "8f", 0.2119, 0.4163, 0.8289], ["O", "8f", 0.2356, 0.0849, 0.845]], "relaxed_in": "r²SCAN+U (U = 2.4 eV on Ni)", "starting_structure": "a calculated one from the Materials Project"}, "ground_state": {"method": "r²SCAN+U", "program": "dft", "energy_above_hull_meV_per_atom": 2, "magnetic_order": "antiferromagnetic"}, "notes_on_the_results": {"notes": ["Every transition is moved up by 1.22 eV, which makes the least direct gap 6.11 eV, as in HSE06. That is also its band gap.", "The transition across r²SCAN+U's least direct gap, at the zone-boundary point k = (1, 0, 0), is forbidden or nearly so: its Kane energy 2|p|²/m is under 0.01 eV. No transition at that point up to 3.0 eV higher has a mean Kane energy of 1 eV.", "Some polarisation reaches 1 per μm at 6.11 eV, and at 6.27 eV all of them do, a spread of 0.16 eV. The first polarisation lies along c and the last perpendicular to the bc plane, 87° apart. In between, the strongest absorption falls back to 1.1 per μm, at 6.18 eV.", "Up to 13 eV, the mean ε₂, smoothed, has peaks of 0.30 at 6.4 eV and 3.6 at 11.3 eV."]}, "run_times": {"this_property": ["HSE06 single point with band energies (36 atoms, 16 k-points, bands at 5 k-points, spin-polarised): 2.0 min on 16 vCPUs (AMD EPYC).", "r²SCAN+U single point with independent-particle optics, 2 runs (36 atoms, 84 k-points, spin-polarised): 2.5 min (1 k-point for the optics, 85 empty bands) and 30 min (121 empty bands) on 16 vCPUs (AMD EPYC).", "Together these used 9.2 vCPU-hours."]}}